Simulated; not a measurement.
{"formula": "PbCl2", "space_group": "Pnma", "property": "Bader charges", "method": {"name": "r²SCAN+rVV10, with Bader's analysis of the density", "program": "our DFT code", "known_error": "In our tests on over 100 crystals, our DFT code's and VASP's mean charges of an element differed by 0.01 e in the median, and by about 0.3 e at most, in perchlorates, where our DFT code's match a calculation with all the electrons."}, "notes": ["A Bader charge is not an oxidation state: in a salt it's usually smaller, and in an alloy it also counts how the atoms share the space.", "Our own script averages the atoms' charges, and gives any maximum of the density on a bond between two like atoms of a non-metal or metalloid to those atoms.", "The values leave out spin–orbit coupling.", "The remaining notes are on the crystal's structure and ground state.", "Without spin–orbit coupling, the gap in r²SCAN+rVV10 of a halide of Tl or Pb is typically about 10% too narrow.", "With spin–orbit coupling a gap in r²SCAN+rVV10 is usually too narrow, so it needn't be nearer the real one than the gap without."], "structure": {"cell": {"a": 7.564, "b": 4.52, "c": 9.05}, "sites": [["Pb", "4c", 0.2382, 0.25, 0.0966], ["Cl", "4c", 0.0207, 0.25, 0.8382], ["Cl", "4c", 0.1422, 0.25, 0.4247]], "relaxed_in": "r²SCAN+rVV10", "starting_structure": "a measured one from the Crystallography Open Database"}, "values": {"mean_charges_e": {"Pb": 1.37, "Cl": -0.68}, "mean_basin_volumes_Å3": {"Pb": 23.0, "Cl": 27.2}}, "ground_state": {"method": "r²SCAN+rVV10", "program": "our DFT code", "energy_above_hull_meV_per_atom": 0, "magnetic_order": "none"}, "run_times": {"this_property": ["Our DFT code, r²SCAN+rVV10 single point with Bader charges (12 atoms, 120 k-points): 30 s on 4 vCPUs (AMD EPYC)."]}}